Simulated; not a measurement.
{"molecule": "SnF3(NH2)", "what": "The cross section and rate for the ionisation of amidotrifluorotin by electrons, with its polarisability, in the gas", "formula": "H2F3NSn", "ligands": {"NH2": "amido"}, "about": "Each species is calculated as one molecule in vacuum, in its lowest form found. Molecules are chosen to fill series, and some have never been made.", "series": ["The ions of MF3(NH2), in the gas", "The ions of Sn(NH2)X3, in the gas", "The ions of SnF3X, in the gas", "The ions of SnFₙ(NH2), in the gas", "The ions of SnF₄₋ₙ(NH2)ₙ, in the gas"], "method": {"structure": "The lowest form found of the neutral, a singlet, from starts that the learned potential OrbMol-v2 proposed. It was relaxed in ωB97X-D3(BJ), in PySCF.", "cross_section": "The binary-encounter-Bethe (BEB) model of Kim and Rudd (Phys. Rev. A 50, 3954), a formula with no fitted constant, on the binding and kinetic energies of Hartree–Fock orbitals from PySCF 2.15.1. Those are in def2-TZVP. The level with the largest share (98%) of the orbital that ωB97X-D3(BJ)'s ion lacks is moved to ωB97M-V's vertical ionisation energy, as is any that lies above that, and the others keep Hartree–Fock's energies, which are often too deep. The rates depend strongly on those levels, so they're rougher than the peak. It's the total over all the ions that a collision gives, but leaves out excitation followed by autoionisation. Orbitals of like energies are listed together. Atoms beyond Ne have that basis uncontracted, and SBKJC core potentials, after Huo and Kim (Chem. Phys. Lett. 319, 576). Ionisation from those cores is left out.", "on_G₀W₀'s_levels": "The same sum, on ωB97X-D3(BJ)'s orbitals in that basis, with their binding energies from PySCF's G₀W₀ (density-fitted, by analytic continuation), and with no level moved. Each estimates a band of the photoelectron spectrum, without spin–orbit coupling, though beyond about 20 eV a real band often breaks up into satellites. Levels that DFT puts deeper than 40 eV only keep DFT's energies, and are marked so. A level's make-up is Löwdin's, in the free atoms' orbitals.", "dipole_and_polarisability": "ωB97M-V without its VV10 term, in PySCF, with all electrons in x2c-TZVPPall and diffuse functions. The polarisability is the electronic part alone, from the dipole in small static fields."}, "checks_against_measurements": ["On 13 measured peak cross sections of main-group molecules (etchants, CO2 and halides of Si, Ga, Ge and Sn), BEB on Hartree–Fock's levels is off by a mean of 1.54 Å² (20.6%), and it misses the limits that were set beforehand (20% in values, 50% in their differences, and 85% of those with the right sign). Its mean signed error is -9.8%, and its largest is 3.71 Å². Its differences between related molecules are 38% off, and 10 of the 11 that are clearly not zero have the right sign. On those 13, BEB on G₀W₀'s levels is off by 22.7%, and misses the limits too. On 7 more (alcohols, oxides of nitrogen and C2H2), which are too few to judge, the two are off by 12.5% and 20.6%, or 16.1% and 19.5% with a rough value for SiMe4.", "The rates, and the cross sections away from the peak, aren't checked.", "On 240 measured photoelectron bands up to 20 eV, of 50 small closed-shell molecules with no metal (matched in order), G₀W₀ is off by a mean of 0.24 eV (1.6%) and at most 1.0 eV, which passes the limit of 3% that was set beforehand. On 58 measured first bands of closed shells, many with heavy atoms, G₀W₀ is off by a mean of 0.15 eV (1.3%) and at most 0.5 eV, which passes the limit of 3% that was set beforehand. Radicals' aren't checked.", "On 16 measured polarisabilities (of hydrides, halides, three metallocenes and OsO4), ωB97M-V is off by a mean of 0.31 Å³ (3.6%), which passes the limit of 6% that was set beforehand, as do its trends. It had no case like this one, so this counts as unchecked."], "vertical_ionisation_energy_eV": {"ωB97M-V": 11.55, "PBE0-D3(BJ)": 11.41, "r²SCAN-D4": 11.25, "B2GP-PLYP-D3(BJ)": 11.53, "CCSD(T)": 11.6}, "Hartree–Fock_orbitals_[binding_eV,kinetic_eV,electrons]": [[12.9, 42.5, 2, "moved to the ionisation energy"], [16.0, 52.8, 2], [17.1, 83.6, 8], [17.4, 81.8, 2], [18.1, 72.5, 6], [19.1, 39.1, 2], [20.6, 57.7, 2], [31.9, 48.6, 2], [42.2, 104.1, 6], [424.6, 601.9, 2], [715.1, 1013.5, 6]], "BEB_cross_section_Å²": {"12 eV": 0.0347, "15 eV": 0.277, "20 eV": 1.16, "30 eV": 3.66, "50 eV": 6.28, "70 eV": 7.33, "100 eV": 7.73, "200 eV": 6.9, "500 eV": 4.45, "1000 eV": 2.8}, "its_peak": {"eV": 104, "Å²": 7.74}, "BEB_rate_coefficient_for_Maxwellian_electrons_m³_per_s": {"kT = 2 eV": {"value": 4.3e-17, "with_the_methods'_highest_and_lowest_ionisation_energies": [4.2e-17, 5.1e-17]}, "kT = 3 eV": {"value": 5e-16, "with_the_methods'_highest_and_lowest_ionisation_energies": [4.9e-16, 5.5e-16]}, "kT = 5 eV": {"value": 4.7e-15, "with_the_methods'_highest_and_lowest_ionisation_energies": [4.7e-15, 5e-15]}, "kT = 10 eV": {"value": 3.5e-14, "with_the_methods'_highest_and_lowest_ionisation_energies": [3.5e-14, 3.6e-14]}}, "on_G₀W₀'s_levels": {"G₀W₀_levels_[binding_eV,kinetic_eV,electrons,make-up]": [[11.8, 44.8, 2, "88% N 2p"], [14.7, 71.4, 2, "67% F 2p, 27% N 2p"], [15.0, 85.4, 6, "98% F 2p"], [15.2, 82.5, 4, "98% F 2p"], [16.2, 66.4, 4, "72% F 2p"], [16.2, 75.5, 2, "88% F 2p"], [18.1, 36.9, 2, "63% N 2p, 30% H 1s"], [18.9, 52.5, 2, "52% F 2p, 24% Sn 5s"], [28.0, 49.5, 2, "62% N 2s, 27% H 1s"], [36.3, 104.6, 6, "91% F 2s"], [393.2, 601.5, 2, "100% N 1s", "DFT's"], [673.4, 1012.9, 6, "100% F 1s", "DFT's"]], "BEB_cross_section_Å²": {"12 eV": 0.0137, "15 eV": 0.249, "20 eV": 1.78, "30 eV": 4.62, "50 eV": 7.53, "70 eV": 8.61, "100 eV": 8.97, "200 eV": 7.89, "500 eV": 5.04, "1000 eV": 3.16}, "its_peak": {"eV": 99, "Å²": 8.97}, "BEB_rate_coefficient_for_Maxwellian_electrons_m³_per_s": {"kT = 2 eV": 5.1e-17, "kT = 3 eV": 6.6e-16, "kT = 5 eV": 6.3e-15, "kT = 10 eV": 4.4e-14}, "agreement": "Its first level, at 11.80 eV, is 2% above ωB97M-V's vertical ionisation energy. Its peak is 16% above that on Hartree–Fock's levels, and its rate at kT = 3 eV is 32% above theirs."}, "in_ωB97M-V": {"dipole_moment_D": 3.65, "mean_polarisability_Å³": 6.39}, "atoms_in_ωB97X-D3(BJ)_Å": "Sn 0.000 0.000 0.000; F 0.405 -1.756 -0.589; F -0.560 1.030 -1.489; F 1.671 0.737 0.486; N -1.335 0.013 1.455; H -1.657 -0.910 1.715; H -2.133 0.606 1.263", "run_times": ["ωB97X-D3(BJ) relaxations of a neutral species, with its vibrations, and its single points in four functionals and with spin–orbit coupling, and its ions at that structure, its Hartree–Fock orbitals and its dipole in small fields, in PySCF (7 atoms): 411 s on 4 vCPUs (AMD EPYC).", "ωB97X-D3(BJ) single points of a neutral and its cation, with the neutral's Hartree–Fock orbitals and G0W0 levels, in PySCF (7 atoms): 54 s on 4 vCPUs (Intel Xeon)."]}